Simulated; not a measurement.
{"formula": "SrCuAl", "space_group": "P4/nmm", "property": "optical response and colour of a metal", "method": {"name": "r²SCAN", "program": "dft", "known_error": "In our tests on 21 metals, its reflectance near 633 nm missed the measured one by 4 percentage points in the median, but by 19 to 28 in copper, TiN and AuAl₂, and in an earlier test by 38 in VN."}, "notes": ["The spectrum is that of independent particles, without local fields or spin–orbit coupling. The free electrons' damping isn't calculated, but taken as 0.1 eV. The transitions between bands are smeared by 0.1 eV, and their lifetimes, which would smooth peaks and dips, are left out.", "A reflectance is a flat surface's at normal incidence, and the colour is that of its mirror reflection in daylight. They and ε are means over polarisations. The film is free-standing and has that mean ε, and the sunlight is AM1.5G. The sphere is far smaller than the wavelength, and a value for a range is a mean over photon energy.", "r²SCAN puts the filled d bands of Cu too high, so any transitions from them begin too low, in a true metal by some tenths of an eV. Local fields would change ε most for light polarised perpendicular to its layers.", "The lowest plasmon is taken as the first energy at which ε₁ rises through zero with an ε₂ under 2, or under 5 if that zero is sharp. The strongest peak of energy loss can lie far higher. Over 8 eV ε₁ often grazes zero, so the plasmon can be many eV wide, and another zero could have counted. Its energy hasn't been tested against measurement."], "values": {"unscreened_plasma_energy_of_free_electrons_eV": 5.1, "least_unscreened_plasma_energy_over_polarisations_eV": 3.05, "polarisation_of_plasmon_and_onset": "across c", "lowest_plasmon_eV": 11.14, "interband_onset_eV": null, "reflectance_percent": {"450 nm": 57, "550 nm": 66, "633 nm": 70, "650 nm": 69}, "permittivity_at_633_nm": {"ε1": -13, "ε2": 14}, "interband_ε2": {"0.5 eV": 30, "0.75 eV": 17, "1 eV": 17, "1.25 eV": 17, "1.5 eV": 23, "2 eV": 12, "3 eV": 4.5, "5 eV": 4.4}, "plasmonic_quality_−ε1/ε2_at_633_nm": 0.92, "colour_CIELAB": {"L*": 85, "a*": 0, "b*": 8, "C*": 8}, "sunlight_absorbed_by_an_opaque_piece_percent": 34, "daylight_through_a_10_nm_film_percent": 38, "width_of_hyperbolic_range_eV": 0.0, "absorption_of_a_small_sphere_in_water_um2_per_um3": {"400 to 700 nm": 32, "700 to 1350 nm": 5.8}, "mean_interband_ε2_from_800_to_2500_nm": 19}, "structure": {"origin_choice": 2, "cell": {"a": 4.213, "c": 8.321}, "sites": [["Sr", "2c", 0.25, 0.25, 0.319], ["Cu", "2c", 0.25, 0.25, 0.8372], ["Al", "2a", 0.75, 0.25, 0]], "relaxed_in": "r²SCAN", "starting_structure": "a calculated one from the Alexandria database"}, "ground_state": {"method": "r²SCAN", "program": "dft", "energy_above_hull_meV_per_atom": 54, "magnetic_order": "none"}, "notes_on_the_results": {"notes": ["The free electrons' plasma energy is 5.10 eV (5.9 across c and 3.1 along c). The plasmon is given for light polarised across c, where the crystal conducts best. With the transitions between bands, the lowest plasmon lies at 11.14 eV, where that polarisation's ε₁ rises through zero and ε₂, with the free electrons' part, is 0.52. By axis, the lowest plasmons are: none under 8 eV across c and 2.90 eV (a zero at 0.76 eV is too damped) along c.", "Up to 8 eV, the mean ε₂ of the transitions between bands has local peaks of 23 at 1.6 eV and 5.9 at 3.5 eV. For light polarised across c, the ε₂ of the transitions between bands is already over 1 at 0.3 eV, the lowest energy that is looked at, so no onset is given. A clear window, in which it stays under 1 just above the plasmon, is looked for only where the plasmon lies under 5 eV.", "At 633 nm, depending on the polarisation, it reflects 72% across c and 65% along c, a contrast of 7 points.", "The absorption of a small sphere of it in water has no strong, clear peak between 0.5 and 5 eV, but rises to 112 μm² per μm³ by 5 eV. The sphere's plasmon needs ε₁ near −3.5 and a small ε₂.", "From 2.90 eV to 3.35 eV, ε₁ is negative for one polarisation and positive for another, and that is the widest of several such stretches. But to count as hyperbolic it has to be larger in size than ε₂ in both, and no such range is 0.05 eV wide. Within that stretch it comes nearest at 3.04 eV, where ε is −4.0 + 4.3i across c and 2.1 + 5.8i along c."]}, "run_times": {"this_property": ["r²SCAN single point with independent-particle optics (6 atoms, 400 k-points, 100-point k-mesh for the optics, 86 bands, k·p interpolation between the k-points): 40 s on 4 vCPUs (AMD EPYC)."]}}